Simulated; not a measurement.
{"formula": "Cs3Sc2NpSe6", "space_group": "C2/m", "property": "refractive index and optical absorption", "method": {"name": "r²SCAN+rVV10 by independent particles, moved to HSE06's gap, without excitons, local fields, phonons or spin–orbit coupling", "program": "dft", "known_error": "We have no test on magnets, and in our tests on 54 other crystals with direct gaps over 1.2 eV, it missed the refractive index measured below the gap by 3% on average."}, "notes": ["Spin–orbit coupling, which is left out, splits a partly filled f shell, and may change the gap and this spectrum markedly.", "The onsets share the error of HSE06's gap. We have no test on such magnets, and in our tests on four magnetic dioxides of actinides HSE06 missed the measured gap by 0.3 eV on average.", "The remaining notes are on the crystal's structure and ground state.", "A partly filled 5f shell has several states in r²SCAN, and a calculation can end in one that is up to 0.1 eV per atom above the lowest, with another gap and another ranking of the magnetic orders.", "The ground state's moments on neptunium are the spins alone, without the orbital moments that spin–orbit coupling brings. The real moments on neptunium, and their order, may be quite different, or they may vanish.", "r²SCAN puts the filled 5f levels of neptunium too high and the empty ones too low, so the real gap may be much wider than r²SCAN's.", "With spin–orbit coupling a gap in r²SCAN+rVV10 is usually too narrow, so it needn't be nearer the real one than the gap without.", "r²SCAN+rVV10 can choose the wrong magnetic order, or give one to a crystal that really has none."], "caution": "Some of these results are doubtful; see the notes after them.", "structure": {"cell": {"a": 7.146, "b": 12.371, "c": 8.607, "beta": 106.05}, "sites": [["Cs", "2a", 0, 0, 0], ["Cs", "4g", 0, 0.3373, 0], ["Sc", "4h", 0, 0.1668, 0.5], ["Np", "2d", 0, 0.5, 0.5], ["Se", "4i", 0.2084, 0, 0.6804], ["Se", "8j", 0.2369, 0.3242, 0.6824]], "relaxed_in": "r²SCAN+rVV10", "starting_structure": "a calculated one from the Alexandria database"}, "values": {"refractive_index_at_long_wavelengths": 2.39, "electronic_permittivity": 5.73, "refractive_index_at_589_nm": 2.74, "refractive_index_at_589_nm_by_polarisation": {"perpendicular to the ab plane": 2.44, "at 8° from a": 2.8, "at 8° from b": 2.97}, "birefringence_at_long_wavelengths": 0.2, "birefringence_at_589_nm": 0.528, "abbe_number": null, "onset_of_direct_absorption_at_1_per_μm_eV": 1.85, "onset_above_band_gap_eV": 0.14, "onset_of_direct_absorption_at_10_per_μm_eV": 2.48, "direct_absorption_at_589_nm_per_μm": 5.3, "efficiency_of_an_ideal_solar_cell_0.5_μm_thick_by_direct_absorption_percent": 23.8}, "ground_state": {"method": "r²SCAN+rVV10", "program": "dft", "energy_above_hull_meV_per_atom": 14, "magnetic_order": "antiferromagnetic"}, "notes_on_the_results": {"notes": ["Every transition is moved up by 0.92 eV, which makes the least direct gap 1.77 eV, as in HSE06. The band gap in HSE06 is 1.71 eV, and without phonons nothing is absorbed between the two.", "The transition across r²SCAN+rVV10's least direct gap is forbidden or nearly so: its Kane energy 2|p|²/m is under 0.01 eV. The first transition at that point whose mean Kane energy is 1 eV or more lies 1.84 eV higher.", "Some polarisation reaches 1 per μm at 1.79 eV, and at 2.11 eV all of them do, a spread of 0.31 eV. The first polarisation lies at 43° from b and the last at 3° from c, 82° apart.", "Up to 9 eV, the mean ε₂, smoothed by 0.1 eV, has peaks of 2.0 at 2.5 eV, 7.2 at 4.0 eV, 6.2 at 5.9 eV and 6.6 at 7.6 eV.", "Light of 589 nm lies above the direct gap, so the index there is the real part of a complex one, which we haven't tested and which can change fast with the wavelength. The mean index doesn't rise from 656 nm to 486, where it is 2.72 and 2.50, so it has no Abbe number.", "Sunlight (AM1.5G) offers 22.3 mA/cm² above the band gap of 1.71 eV, of which a film 500 nm thick on a mirror, with no reflection at its front, absorbs 18.4 by direct transitions. With only the radiative loss of a perfect absorber with that gap, a film's efficiency would be 23.8%. That is as uncertain as the absorption near the edge.", "The shift exceeds the gap that it corrects, so the strength of the absorption near the edge is uncertain. Where that absorption is strong, the index is uncertain too, even at long wavelengths. In a magnet one shift for all transitions is crude, and those within an ion's own shell, which colour many such crystals, are missing. Its magnetic order, with its orbitals, has less symmetry than the given structure, and so adds to any difference between polarisations. Domains, or warmth, would average that part out. With Np, spin–orbit coupling could lower the edge by anything from almost nothing to about 1.2 eV, and no value from this spectrum is corrected for that. If p, d or f levels of Np form a band edge, spin–orbit coupling mixes them, which can brighten a weak or forbidden transition, though not one that parity forbids, and can shrink the spread between polarisations. r²SCAN+rVV10 misplaces the f levels of Np, so the transitions from or to them are unreliable.", "The remaining notes are on the crystal's structure and ground state.", "The ground state's band edges weren't searched for again with spin–orbit coupling, so its gap with that may be too wide."]}, "run_times": {"this_property": ["HSE06 single point with band energies, 2 runs (24 atoms, 12 k-points, bands at 6 k-points, spin-polarised): 42 to 83 min each on 32 vCPUs (Intel Xeon).", "PBEsol+U single point, with its SCF unconverged (24 atoms, 4 k-points, spin-polarised): 14 min on 4 vCPUs (Intel Xeon).", "PBEsol+U single point, 2 runs (24 atoms, 4 k-points, spin-polarised): 24 s to 6.5 min each on 4 vCPUs (Intel Xeon).", "PBEsol+U search for the lowest filling of the orbitals (24 atoms, 4 k-points, spin-polarised, light settings): 4.9 min on 4 vCPUs (Intel Xeon).", "r²SCAN+rVV10 single point with independent-particle optics, with its SCF unconverged, 4 runs (24 atoms, 64 k-points, spin-polarised): from 7.5 min (1 k-point for the optics, 82 empty bands) to 22 min (172 empty bands) on 16 vCPUs (Intel Xeon), summing to 63 min.", "r²SCAN+rVV10 single point with independent-particle optics, 2 runs (24 atoms, 64 k-points, spin-polarised): 25 min (1 k-point for the optics, 82 empty bands) and 84 min (172 empty bands, k·p interpolation between the k-points) on 32 vCPUs (Intel Xeon).", "Together these used 144 vCPU-hours."]}}